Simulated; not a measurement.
{"subject": "A step of wet etching: the Al–N bond of Al(NH₂)₂(NH₃)–NHAl(NH₂)₂(NH₃), attacked in water by OH⁻, with 3 further water molecules", "context": "The cluster is a free molecule that stands for one site of AlN, with no lattice to hold it. A metal starts with at most four neighbours here, fewer than it has in many solids, and so may react far more easily than its film. Its levels include its uptake of water, which is taken to be fast, so they aren't like for like with a nonmetal's. It can take up only the case's own few waters, which it shares with any second metal, so it may still have too few. The etchant is met in TMAH, KOH and ammonia baths. Clusters and etchants are crossed systematically, so this needn't be a workable etch, and one step's rate isn't a film's etch rate.", "cluster_smiles": "[NH2][Al]([NH2])(<-[NH3])[NH:2][Al:1]([NH2])([NH2])<-[NH3]", "etchant_smiles": "[OH-:3]", "numbered_atoms": "1 is the centre, 2 leaves it, and 3 or an atom like it attacks. Protons on N, O, S and halogens are free to move, so the names are of the starting forms.", "total_charge": -1, "method": {"search": "A learned potential (OrbMol-v2), with a correction for the solvent that we fitted to DFT, searched at random for the complexes, intermediates and saddles, with protons passing directly or by way of the other molecules. It kept only paths on which the named etchant breaks the named bond, though a water may bind the centre too, and which leave the cluster's other bonds whole. So an attack by another of the molecules, on another bond or on a capping group may be faster. It also left out structures with a further bridge to a metal, which can be much lower. Most of that search ran on a quicker network that we taught to copy the potential, which then refined the lowest. A second search tried more of the waters on each metal, and other ways of sharing them and their protons, at the minima and saddles of the likelier paths, and a third did so again at those that then seemed to decide the barrier. DFT converged those that seemed clearly lower, and ωB97M-V chose among them. B3LYP-D4 binds each of a metal's ligands about 10 kJ/mol more weakly than ωB97M-V. That, and its liking for H₃O⁺, were then allowed for in choosing those forms, the paths and the side wells. All structures are closed shells, so no path by way of radicals, or of the solid's own electrons and holes, was searched.", "structures_and_vibrations": "B3LYP-D4 in PySCF, in a C-PCM continuum of water with SMD's radii (but at least 2 Å for metals), then converged the lowest candidates, followed each saddle downhill to both its ends by relaxations in short steps, and gave the vibrations, by differences of its forces. Its basis is def2-SVP on H to F, and def2-TZVP on heavier atoms without the main groups' f functions, with diffuse functions on N, chalcogens and halogens. Every structure, vibration and energy here is from DFT or beyond. ", "energies": "Final energies are single points by PySCF, in the def2-TZVPD basis with density fitting, in SMD's continuum of water at 25 °C, with SMD18's radii for Br and I and at least 2 Å for each metal. Elements past Kr have def2's scalar-relativistic core potentials, and there is no other relativity, no spin–orbit coupling and no counterpoise correction. The second continuum is C-PCM, with 1.2 times the van der Waals radii (1.32 Å for H, and at least 2.4 Å for metals) and no surface tensions. The values in a vacuum are on the same structures. There most ions with two or more negative charges don't bind their last electrons, which only the basis holds in. CCSD(T) is a composite estimate of its basis limit in a vacuum, with ωB97M-V's solvation energy added: Hartree–Fock in quadruple zeta, MP2's correlation extrapolated from triple and quadruple zeta (both by PySCF), and Psi4's DLPNO-CCSD(T) less its local MP2 in triple zeta, with its normal cut-offs, but for a tight one on pairs and looser ones on triples. The bases are jun-cc-pV(n+d)Z for H, B to F and Al to Cl, cc-pwCVnZ for the d block, and aug-cc-pwCVnZ less its highest diffuse shell for the heavier p block, with core potentials from Cu on. The d block's outer cores and the heavier p block's d shells are correlated, and other cores are frozen. On 14 small reactions of ours, the local approximation was 0.014 eV (0.6% of their mean size) from canonical CCSD(T) on average, and at most 0.04 eV (3%), and bound every complex a little too weakly.", "charges_and_bond_orders": "Charges, Wiberg's bond orders (both in intrinsic atomic orbitals) and frontier levels are ωB97M-V's in SMD. Atoms are numbered by their lines in that point's own structure, and angles are in degrees.", "free_energies": "A free energy adds to each method's energy the zero-point and thermal terms of a rigid rotor and harmonic oscillator, with Grimme's free-rotor entropy for soft modes, at 1 mol/L. Each state is the lowest arrangement that was found for it, with no symmetry number or entropy of conformers, so values are for one bond. Changes of conformer and of hydrogen bonds, the moves of protons away from an intermediate's centre or within the reactants' and products' complexes, and a metal's uptake of water are all taken to be fast.", "barriers_and_rates": "The barrier is the largest rise in free energy along the path, from the separate reactants, their complex, or any intermediate that is reached before that rise's top. B3LYP-D4, with estimated thermal terms, judges which minima off the path are so reached. But where such a minimum seemed deep enough to raise the barrier, and its way in lay within about 30 kJ/mol of that top, ωB97M-V at 25 °C settles it for all methods. Every method's barrier is along the path that is lowest by ωB97M-V, which needn't be its own lowest. Rates are Eyring's, with no tunnelling or recrossing. The continuum is that of pure water at 25 °C at every temperature, which is a rough stand-in for a hot or concentrated bath, and its own entropy is counted in the energy. Bringing molecules together costs a gas's entropy here, so a barrier from the separate reactants probably grows too fast with temperature, by roughly 15 kJ/mol in 100 K, and these rates give no reliable activation energy."}, "known_errors": "These calculations missed their check against measurements, in every method. On 31 measured rates of molecules in water, ωB97M-V's barriers are 13 kJ/mol (17%) off on average, which is over a hundredfold in rate. It orders 49 of 53 clearly different pairs of molecules' rates rightly, but its differences are about as far off as the measured ones are large. Against 19 etch rates of Si, Ge and their compounds, each taken as one site's barrier, it's 27 kJ/mol (30%) off, and orders only 16 of 21 clear pairs rightly, so it doesn't predict selectivities. Its 22 activation energies are 30 kJ/mol (51%) too low on average. No molecule tested an oxidation, fluoride's attack on Si, or any bond of Si or Ge but Si–O, and nothing tested HfO₂, ZrO₂, a low-k film or any III–V compound but AlN. For metals, ωB97M-V's barriers are 15 kJ/mol (29%) too low on average for eight exchanges on dissolved Al and Ga. Against nine etch rates of metals' oxides they are 44 (54%) too low, and order only 8 of 14 clear pairs rightly. Water's own path also runs in such a bath, so a barrier above water's doesn't mean that this etchant slows the step. In our own tests, three new searches in place of the one, with an earlier and less thorough way of following them up, moved 102 barriers by 4 kJ/mol (6%) on average, 13 of them by over 10, and by at most 26. Converging and vibrating the structures again in a triple-zeta basis on every atom moved 21 smaller cases' barriers by 1.2 kJ/mol (1.4%) on average, and by at most 4. The forces leave out the grid's response. Adding it, on a finer grid, moved 34 structures' free energies by 0.3 kJ/mol on average (0.4% of a typical barrier), and by at most 3.", "separate_reactants": {"about": "The zero of every level is the cluster alone at 1 mol/L, and the etchant together with its waters at 1 mol/L, each in the continuum. The cluster's form has NH₂(Al) and NH₂(Al)(Al) in place of the named form's NH(Al)(Al) and NH₃(Al), since none was found that is clearly lower by ωB97M-V. Its metal has taken up no more water there, so the other levels include any that it then binds.", "cluster": {"centre": "Al6", "centre's_charge": 1.43, "centre's_neighbours": [{"atoms": "Al6–N5", "group": "NH₂(Al), which leaves", "length_ang": 1.919, "bond_order": 0.46, "charge": -1.05, "hydrogen_bonds_accepted": 0}, {"atoms": "Al6–N7", "group": "NH₂", "length_ang": 1.812, "bond_order": 0.75, "charge": -1.11, "hydrogen_bonds_accepted": 0, "angle_from_the_leaving_atom": 119}, {"atoms": "Al6–N8", "group": "NH₂", "length_ang": 1.807, "bond_order": 0.75, "charge": -1.11, "hydrogen_bonds_accepted": 0, "angle_from_the_leaving_atom": 107}, {"atoms": "Al6–N9", "group": "NH₃", "length_ang": 1.961, "bond_order": 0.4, "charge": -0.84, "hydrogen_bonds_accepted": 0, "angle_from_the_leaving_atom": 98}], "highest_filled_eV": -8.547, "lowest_empty_eV": 0.521}, "etchant_with_its_waters": {"molecules": "OH⁻ + 3 H₂O", "highest_filled_eV": -9.85}}, "mechanism": "hydrolysis, in which the metal's uptake of water isn't counted as a step of its own", "lowest_path_found": [{"point": "the reactants' complex", "molecules": "Al₂H₂₁N₇O₃ + OH⁻", "free_energy_at_25_C_kJ_per_mol": {"ωB97M-V": -128.1, "PBE0-D3(BJ)": -110.5, "r²SCAN-D4": -128.1, "LC-ωPBE-D3(BJ)": -121.8, "ωB97M-V in C-PCM": -102.3}, "energy_without_thermal_terms_by_ωB97M-V_kJ_per_mol": -229.0, "centre": "Al6", "centre's_charge": 1.38, "centre's_neighbours": [{"atoms": "Al6–N5", "group": "NH₂(Al), which leaves", "length_ang": 2.041, "bond_order": 0.39, "charge": -1.01, "hydrogen_bonds_accepted": 0}, {"atoms": "Al6–N7", "group": "NH₃", "length_ang": 2.096, "bond_order": 0.33, "charge": -0.81, "hydrogen_bonds_accepted": 0, "angle_from_the_leaving_atom": 89}, {"atoms": "Al6–N8", "group": "NH₃", "length_ang": 2.085, "bond_order": 0.33, "charge": -0.8, "hydrogen_bonds_accepted": 0, "angle_from_the_leaving_atom": 88}, {"atoms": "Al6–N9", "group": "NH₃", "length_ang": 2.067, "bond_order": 0.36, "charge": -0.82, "hydrogen_bonds_accepted": 0, "angle_from_the_leaving_atom": 89}, {"atoms": "Al6–O11", "group": "OH", "length_ang": 1.875, "bond_order": 0.52, "charge": -1.03, "hydrogen_bonds_accepted": 0, "angle_from_the_leaving_atom": 180}, {"atoms": "Al6–O12", "group": "OH", "length_ang": 1.868, "bond_order": 0.51, "charge": -1.03, "hydrogen_bonds_accepted": 0, "angle_from_the_leaving_atom": 89}], "imaginary_modes_counted_as_real_per_cm": ["103i"]}, {"point": "saddle 1", "what": "Between the two ends of its descents, Al6–N5 breaks.", "unstable_mode_per_cm": "76i", "that_mode_mostly_changes": ["N5–Al6"], "free_energy_at_25_C_kJ_per_mol": {"ωB97M-V": -92.1, "PBE0-D3(BJ)": -76.3, "r²SCAN-D4": -94.7, "LC-ωPBE-D3(BJ)": -83.6, "ωB97M-V in C-PCM": -66.6}, "energy_without_thermal_terms_by_ωB97M-V_kJ_per_mol": -192.8, "centre": "Al6", "centre's_charge": 1.38, "centre's_neighbours": [{"atoms": "Al6–N5", "group": "NH₂(Al), which leaves", "length_ang": 3.118, "bond_order": 0.07, "charge": -1.08, "hydrogen_bonds_accepted": 0}, {"atoms": "Al6–N7", "group": "NH₃", "length_ang": 2.076, "bond_order": 0.35, "charge": -0.81, "hydrogen_bonds_accepted": 0, "angle_from_the_leaving_atom": 73}, {"atoms": "Al6–N8", "group": "NH₃", "length_ang": 2.036, "bond_order": 0.36, "charge": -0.83, "hydrogen_bonds_accepted": 0, "angle_from_the_leaving_atom": 77}, {"atoms": "Al6–N9", "group": "NH₂", "length_ang": 1.907, "bond_order": 0.58, "charge": -1.07, "hydrogen_bonds_accepted": 1, "angle_from_the_leaving_atom": 89}, {"atoms": "Al6–O11", "group": "OH", "length_ang": 1.846, "bond_order": 0.53, "charge": -1.01, "hydrogen_bonds_accepted": 0, "angle_from_the_leaving_atom": 76}, {"atoms": "Al6–O12", "group": "OH", "length_ang": 1.828, "bond_order": 0.56, "charge": -1.01, "hydrogen_bonds_accepted": 0, "angle_from_the_leaving_atom": 164}]}, {"point": "the products' complex", "molecules": "AlH₁₁N₄O + AlH₁₀N₃O₂ + OH⁻", "free_energy_at_25_C_kJ_per_mol": {"ωB97M-V": -126.4, "PBE0-D3(BJ)": -107.6, "r²SCAN-D4": -131.8, "LC-ωPBE-D3(BJ)": -115.7, "ωB97M-V in C-PCM": -99.2}, "energy_without_thermal_terms_by_ωB97M-V_kJ_per_mol": -223.8, "centre": "Al6", "centre's_charge": 1.35, "centre's_neighbours": [{"atoms": "Al6–N5", "group": "NH₃(Al), which leaves", "length_ang": 5.923, "bond_order": 0, "charge": -0.79, "hydrogen_bonds_accepted": 0}, {"atoms": "Al6–N7", "group": "NH₃", "length_ang": 2.091, "bond_order": 0.33, "charge": -0.8, "hydrogen_bonds_accepted": 0}, {"atoms": "Al6–N8", "group": "NH₃", "length_ang": 2.118, "bond_order": 0.31, "charge": -0.79, "hydrogen_bonds_accepted": 0}, {"atoms": "Al6–N9", "group": "NH₂", "length_ang": 1.849, "bond_order": 0.69, "charge": -1.11, "hydrogen_bonds_accepted": 0}, {"atoms": "Al6–O11", "group": "OH", "length_ang": 1.792, "bond_order": 0.59, "charge": -1.05, "hydrogen_bonds_accepted": 0}, {"atoms": "Al6–O12", "group": "OH", "length_ang": 1.79, "bond_order": 0.59, "charge": -1.03, "hydrogen_bonds_accepted": 1}]}], "barrier": {"at_25_C_kJ_per_mol": {"ωB97M-V": 36.0, "PBE0-D3(BJ)": 34.2, "r²SCAN-D4": 33.3, "LC-ωPBE-D3(BJ)": 38.1, "ωB97M-V in C-PCM": 35.7}, "range_over_the_methods_kJ_per_mol": 4.8, "that_range_as_percent_of_ωB97M-V's_barrier": 13, "by_ωB97M-V_it_runs": "from the reactants' complex to saddle 1", "its_parts_by_ωB97M-V_kJ_per_mol": {"energy_in_a_vacuum": 39.4, "the_continuum": -3.2, "zero_point_energy": -3.1, "thermal_enthalpy": -2.3, "minus_T_times_entropy": 5.2}, "the_same_rise_by_the_structures'_B3LYP-D4_kJ_per_mol": 36.2}, "rates": [{"celsius": 25, "barrier_by_ωB97M-V_kJ_per_mol": 36.0, "log10_of_the_rate_per_second_with_1_mol_per_L_of_etchant": {"ωB97M-V": 6.5, "PBE0-D3(BJ)": 6.8, "r²SCAN-D4": 7.0, "LC-ωPBE-D3(BJ)": 6.1, "ωB97M-V in C-PCM": 6.5}}, {"celsius": 80, "barrier_by_ωB97M-V_kJ_per_mol": 36.8, "log10_of_the_rate_per_second_with_1_mol_per_L_of_etchant": {"ωB97M-V": 7.4, "PBE0-D3(BJ)": 7.7, "r²SCAN-D4": 7.8, "LC-ωPBE-D3(BJ)": 7.1, "ωB97M-V in C-PCM": 7.5}}], "net_reaction": {"about": "That bond's reaction with the neutral reagent, between separate molecules in the continuum with no explicit water, each at 1 mol/L but for water, which is pure. The form of [NH2][Al]([NH2])(<-[NH3])[NH][Al]([NH2])([NH2])<-[NH3] that is used has NH₂(Al) and NH₂(Al)(Al) in place of the named form's NH(Al)(Al) and NH₃(Al), since none was found that is clearly lower by ωB97M-V. Against eight measured equilibria, ωB97M-V's net reactions are 28 kJ/mol (109%) too favourable for the four in which HF replaces a borate's OH, and 6 (47%) off on average for the rest.", "smiles": "O + [NH2][Al]([NH2])(<-[NH3])[NH][Al]([NH2])([NH2])<-[NH3] >> [NH2][Al]([NH2])(<-[NH3])[OH] + [NH2][Al]([NH2])([NH2])<-[NH3]", "free_energy_at_25_C_kJ_per_mol": {"ωB97M-V": -51.1, "PBE0-D3(BJ)": -41.9, "r²SCAN-D4": -48.8, "LC-ωPBE-D3(BJ)": -45.2, "CCSD(T)": -53.3, "ωB97M-V in C-PCM": -51.4}, "energy_without_thermal_terms_by_ωB97M-V_kJ_per_mol": -23.9}, "starts_in_the_search": 12506, "doubts": ["Some of these results are doubtful; see the notes after them."], "series": ["M(NH₂)₂(NH₃)–NHM(NH₂)₂(NH₃), in which what changes is the element M", "Al(NH₂)₂(NH₃)–NHAl(NH₂)₂(NH₃) with each etchant"], "structures_ang": {"the separate cluster": ["N -0.288 0.144 -3.298", "Al -0.572 0.514 -1.523", "N -0.086 2.144 -0.761", "N -2.333 0.245 -1.113", "N 0.661 -0.712 -0.620", "Al 0.566 -0.879 1.289", "N 1.920 -1.716 2.155", "N -1.065 -1.556 1.669", "N 0.776 1.016 1.747", "H -0.807 0.620 -4.036", "H 0.639 -0.074 -3.661", "H 0.790 2.569 -1.072", "H -0.787 2.887 -0.780", "H -2.863 -0.549 -1.466", "H 1.614 -0.431 -0.881", "H -2.744 0.535 -0.227", "H 0.549 -1.642 -1.037", "H 2.840 -1.302 2.295", "H 2.007 -2.729 2.211", "H -1.889 -1.361 1.104", "H -1.352 -1.898 2.584", "H 0.412 1.588 0.933", "H 0.258 1.290 2.587", "H 1.750 1.297 1.901"], "the reactants' complex": ["N 2.046 1.530 0.229", "Al 1.138 0.089 1.576", "N 1.813 1.128 2.966", "N 2.099 -1.227 0.641", "N -0.579 0.628 0.818", "Al -1.663 -0.363 -0.600", "N -1.654 1.387 -1.752", "N -1.435 -2.099 0.533", "N 0.103 -0.884 -1.541", "O 1.085 1.630 -2.542", "O -2.671 -1.272 -1.894", "O -3.222 0.132 0.300", "O 0.231 -1.145 2.684", "H 1.863 2.481 0.561", "H 1.754 1.516 -0.768", "H 1.741 0.865 3.947", "H 2.484 1.889 2.882", "H 2.978 -1.023 0.166", "H -0.522 1.607 0.531", "H 2.169 -2.169 1.027", "H -2.165 -1.759 -2.555", "H -2.283 1.291 -2.552", "H -1.983 2.201 -1.228", "H -0.854 -1.920 1.375", "H -0.997 -2.868 0.021", "H 0.825 -1.154 -0.839", "H 0.015 -1.661 -2.198", "H 0.512 -0.087 -2.063", "H 1.563 1.983 -3.305", "H -2.341 -2.445 0.852", "H -1.230 0.651 1.607", "H 3.064 1.430 0.235", "H -4.005 -0.233 -0.132", "H 0.831 -1.744 3.147", "H -0.712 1.619 -2.130"], "saddle 1": ["N -1.028 2.761 -0.331", "Al -1.856 0.831 -0.208", "N -1.326 0.513 -1.976", "N -2.490 -1.136 -0.071", "N -0.795 0.535 1.275", "Al 1.428 -1.509 0.498", "N 2.363 0.037 1.522", "N 1.416 -0.223 -1.081", "N 0.108 -2.552 -0.399", "O 1.856 2.436 -0.015", "O 0.884 -2.068 2.170", "O 3.037 -2.321 0.196", "O -3.551 1.437 0.037", "H -1.321 3.359 0.446", "H -1.275 3.265 -1.186", "H -1.730 -0.253 -2.514", "H -1.153 1.280 -2.624", "H -3.159 -1.427 -0.787", "H -0.155 1.213 1.679", "H -1.627 -1.724 -0.178", "H 0.230 -2.778 2.127", "H 2.022 0.113 2.482", "H 3.368 -0.144 1.589", "H 1.753 0.731 -0.856", "H 0.461 -0.075 -1.473", "H -0.029 -3.509 -0.067", "H -2.910 -1.368 0.831", "H 0.168 -2.613 -1.418", "H 2.513 3.131 -0.166", "H 2.000 -0.585 -1.839", "H -0.757 -0.314 1.831", "H 0.014 2.716 -0.287", "H 2.949 -3.128 -0.327", "H -3.657 2.397 0.044", "H 2.253 0.972 1.075"], "the products' complex": ["N 0.852 2.431 -2.989", "Al 0.516 1.749 -1.301", "N -1.138 1.947 -0.431", "N -0.155 -0.054 -2.131", "N 1.188 3.567 -0.440", "Al -0.861 -1.667 1.427", "N 0.750 -0.453 1.977", "N -2.481 -2.937 0.928", "N -0.761 -2.519 3.064", "O 1.821 0.936 -0.380", "O -1.943 -0.255 1.203", "O -0.038 -2.261 -0.048", "O 2.509 -1.662 -0.804", "H 1.228 3.354 -3.196", "H 0.723 1.929 -3.866", "H -1.967 1.711 -0.979", "H -1.346 2.840 0.018", "H -1.056 0.043 -2.606", "H -0.265 -0.796 -1.421", "H 0.496 -0.423 -2.828", "H 0.655 4.385 -0.747", "H 1.079 0.153 1.204", "H 0.503 0.160 2.757", "H -2.816 -2.747 -0.019", "H -2.235 -3.930 0.955", "H 1.563 -0.994 2.283", "H -1.365 -3.274 3.383", "H -0.096 -2.301 3.803", "H 2.168 3.754 -0.665", "H -3.285 -2.818 1.549", "H -1.579 0.530 0.722", "H 1.128 3.548 0.581", "H 0.916 -2.046 -0.227", "H 3.223 -1.893 -0.193", "H 2.068 -0.007 -0.581"]}, "notes_on_the_results": {"doubts": ["For the reactants' complex: a further imaginary mode of 103i cm⁻¹ remained, though it was pushed along that mode and relaxed again."]}, "run_times": ["search by a learned potential (OrbMol-v2) plus a model of solvation (35 atoms): 988 s on 32 vCPUs (AMD EPYC).", "convergence of saddles, with the descents to their ends, by B3LYP-D4 in C-PCM water, in PySCF (35 atoms): 954 s on 16 vCPUs (AMD EPYC).", "relaxation of the lowest candidates by B3LYP-D4 in C-PCM water, in PySCF, 3 runs (35 atoms): 225 to 935 s each on 16 vCPUs (AMD EPYC, Intel Xeon).", "search by a learned potential (OrbMol-v2) plus a model of solvation, 9 runs (11 to 35 atoms): 87 to 1,189 s each on 16 vCPUs (AMD EPYC, Intel Xeon).", "vibrations by B3LYP-D4 in C-PCM water, in PySCF, 3 runs (35 atoms): 938 to 998 s each on 32 vCPUs (AMD EPYC).", "def2-TZVPD single points in PySCF, in four functionals in SMD water, and in ωB97M-V also in C-PCM and a vacuum, 3 runs (35 atoms): 978 to 1,132 s each on 8 vCPUs (AMD EPYC, Intel Xeon).", "relaxation of the lowest candidates by B3LYP-D4 in C-PCM water, in PySCF, 2 runs (24 atoms): 136 to 383 s each on 8 vCPUs (AMD EPYC, Intel Xeon).", "vibrations by B3LYP-D4 in C-PCM water, in PySCF, 2 runs (24 atoms): 477 to 552 s each on 16 vCPUs (AMD EPYC).", "def2-TZVPD single points in PySCF, in four functionals in SMD water, and in ωB97M-V also in C-PCM and a vacuum, 6 runs (3 to 24 atoms): 18 to 845 s each on 4 vCPUs (AMD EPYC, Intel Xeon).", "relaxation of the lowest candidates by B3LYP-D4 in C-PCM water, in PySCF, 4 runs (3 to 14 atoms): 17 to 194 s each on 4 vCPUs (AMD EPYC, Intel Xeon).", "vibrations by B3LYP-D4 in C-PCM water, in PySCF, 4 runs (3 to 14 atoms): 7 to 812 s each on 4 vCPUs (AMD EPYC, Intel Xeon).", "search by a learned potential (OrbMol-v2) plus a model of solvation (3 atoms): 10 s on 4 vCPUs (AMD EPYC)."]}